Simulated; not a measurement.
{"material": "amorphous SiO₂/largely crystalline HfO₂ with an oxide layer of 75% Y and 25% La", "family": "dipole layers between amorphous silica and largely crystalline hafnia", "design": {"dopant": "Y", "codopant": "La", "share": 25}, "added_cations_1e14_per_cm2": {"La": 1.81, "Y": 5.44}, "method": "Learned potentials made this structure. NEP89 quenched the two films, and PET-MAD relaxed them, and then, with every mass set to 25 u, melted the middle of the stack at 5000 K, held it at 3200 K for 4.5 ps, cooled it to 1400 K in 9 ps and then to 100 K, and relaxed it. r²SCAN at 500 eV (PAW, Γ point, dipole correction) then relaxed it for up to 12 steps, towards 0.12 eV/Å. Atoms tagged 0 stayed where the potentials put them, and those tagged 2 moved as one body. The undoped stacks' and crystalline oxides' values were calculated beforehand in the DFT code, with the same PAW files. A threshold shift is the vacuum step of a blank, which is the same stack with a layer of HfO₂, less this stack's.", "check_against_measurements": "This method missed its check: for six elements, differences between mean shifts were 0.32 V off, where 0.25 was allowed and predicting no change gives 0.44. That supports a large change's direction, and not its size. The other quantities are unchecked. Measured with Y alone, in other stacks: −0.14 V for 0.1 nm of its oxide, and −0.22 V for 0.7 nm (Zheng et al., IEEE Transactions on Electron Devices, 2022).", "limits": "There is no silicon channel, gate metal or fixed charge, and the layer was put at the interface by hand. The potentials have no explicit long-range electrostatics. PET-MAD's energies favour large dipoles more than r²SCAN's do, so it probably exaggerates differences between layers. The slab's free faces can set its gap. The melt's height is fixed by an assumed volume for each oxide, which the added thickness mostly repeats.", "note": "This is one small glass. Its step scatters from glass to glass by 0.6 to 1.2 V, depending on the layer, so only the mean of many is a prediction. A state's shares are as the DFT code divides it among the atoms, and another division would give other shares.", "zero_of_the_shifts": "The blank only adds HfO₂ to HfO₂, which should shift nothing, yet its vacuum step lies 0.26 ± 0.05 V from that of the stack with no layer, for an unknown cause. So the zero of these shifts is unsure by about that much, and those from the blank were mostly more negative than the measured ones.", "threshold_shift_of_all_cells_V": {"mean": -0.357, "standard_error": 0.072, "cells": 128, "mean_from_the_stack_with_no_layer": -0.092}, "r2SCAN": {"vacuum_step_hafnia_less_silica_eV": -0.071, "slab_gap_eV": 4.143, "highest_filled_state_shares": {"O": 0.95, "Si": 0.0, "Hf": 0.04, "Y": 0.0, "La": 0.0}, "lowest_empty_state_shares": {"O": 0.6, "Si": 0.37, "Hf": 0.0, "Y": 0.0, "La": 0.03}, "threshold_shift_V": -1.195, "largest_force_left_eV_per_angstrom": 0.076, "dopants": {"La": {"effective_coordination_number": 4.07, "oxygen_bond_angstrom": 2.347, "share_of_its_oxygens_on_Si": 0.88, "share_of_its_oxygens_on_Hf": 0.12}, "Y": {"effective_coordination_number": 5.38, "oxygen_bond_angstrom": 2.272, "share_of_its_oxygens_on_Si": 0.5, "share_of_its_oxygens_on_Hf": 0.54}}, "Si_O_Si_bridges": 41, "oxygens_on_one_Si": 14, "O_O_bonds": 0}, "structure_from_the_learned_potentials": {"cell_angstrom": [10.5, 10.5, 29.0], "elements": "O O Si O O O O O O Si Si O Si Si Si O O O Si O O O Si O O O Si Si O O Si O O O Si O Si O O Si O O O O O Si O Si O Si Si O O Si Si Si O O O O O Si O O O O Si Si O O O O Hf O O Hf Hf O O Hf O O O Hf O O O O O O O O O Hf O O O Hf Hf O O Hf O Hf O O Hf O Hf O Hf O O O Hf O Hf Hf O O O O O Hf Hf O Hf Hf Hf Hf O O O O O O Hf O O O O Hf O O Y O Y O Y O O Y La O Y O O O O O La O Y O", "tags": "01111011100000101111101111100001011011100010001001100011011011101101010121122121111122211211222211222111122221212111122222112112111111221122222211111111111111111111", "positions_angstrom": [[4.499, 5.243, 7.937], [1.115, 6.481, 10.555], [4.28, 1.246, 12.624], [3.528, 10.293, 12.321], [8.203, 7.83, 13.41], [5.368, 9.921, 7.767], [7.89, 4.386, 13.655], [6.594, 9.222, 11.615], [8.411, 4.608, 10.98], [0.792, 3.009, 8.587], [7.914, 2.068, 6.313], [8.447, 5.785, 8.446], [2.76, 0.124, 5.573], [0.438, 2.083, 5.802], [7.84, 5.758, 9.992], [2.792, 8.955, 5.159], [2.192, 2.739, 9.354], [7.921, 7.16, 10.825], [9.064, 4.412, 12.487], [6.271, 5.597, 9.759], [0.393, 7.699, 14.234], [0.823, 3.657, 5.418], [2.489, 6.017, 11.317], [6.295, 0.8, 9.781], [5.893, 6.868, 12.708], [8.394, 0.597, 11.381], [2.551, 10.148, 10.911], [3.788, 9.513, 7.96], [1.086, 4.467, 7.868], [6.609, 2.054, 5.308], [2.963, 7.455, 5.99], [2.4, 4.387, 11.484], [4.731, 3.863, 5.683], [5.874, 1.1, 12.364], [4.749, 5.283, 9.513], [4.02, 1.155, 5.154], [3.087, 3.249, 10.566], [10.104, 8.315, 11.828], [2.783, 6.61, 12.784], [8.201, 5.135, 6.989], [9.337, 1.757, 5.56], [6.716, 5.608, 6.42], [0.203, 8.792, 9.311], [8.079, 3.522, 7.017], [2.84, 0.066, 7.192], [6.01, 0.874, 8.182], [3.742, 6.286, 10.281], [5.057, 2.26, 5.84], [9.622, 5.495, 6.219], [0.672, 8.04, 10.621], [6.807, 0.297, 11.284], [3.342, 8.028, 7.467], [1.396, 0.926, 5.112], [5.08, 5.308, 6.408], [9.787, 7.364, 13.115], [7.952, 4.737, 15.268], [7.493, 1.018, 7.504], [2.044, 8.656, 11.338], [1.969, 5.01, 16.182], [1.676, 6.366, 6.007], [4.511, 3.786, 10.048], [3.826, 1.585, 15.578], [10.033, 2.658, 9.471], [4.261, 6.503, 5.609], [3.431, 9.893, 9.545], [9.886, 5.799, 12.762], [0.707, 5.04, 6.356], [7.082, 7.744, 12.119], [0.707, 1.94, 7.384], [1.185, 0.519, 10.89], [5.08, 1.998, 7.453], [3.5, 1.995, 11.45], [9.063, 4.717, 22.349], [3.624, 10.166, 18.157], [5.172, 2.148, 16.405], [3.812, 2.13, 23.454], [7.312, 2.131, 23.456], [2.201, 2.129, 19.328], [5.56, 6.079, 23.829], [2.052, 8.781, 18.655], [2.072, 10.186, 20.255], [0.37, 7.516, 18.276], [7.464, 7.479, 18.175], [9.082, 8.789, 18.603], [0.308, 8.853, 22.073], [9.064, 3.275, 23.878], [3.811, 8.852, 22.07], [3.801, 4.428, 18.181], [5.248, 2.333, 19.547], [3.815, 6.131, 21.87], [7.235, 4.709, 18.301], [3.804, 7.505, 18.186], [7.306, 8.851, 22.071], [9.056, 9.965, 22.356], [7.309, 6.133, 21.87], [9.057, 0.831, 23.828], [1.997, 4.869, 20.143], [0.312, 6.145, 19.788], [5.559, 9.969, 22.359], [7.316, 3.602, 22.062], [2.06, 3.272, 23.872], [0.411, 1.168, 19.646], [5.616, 10.325, 20.242], [5.623, 3.501, 18.037], [9.05, 4.854, 20.136], [0.312, 6.133, 21.869], [5.564, 4.719, 22.347], [5.56, 0.834, 23.835], [0.308, 7.376, 23.459], [9.016, 10.153, 20.252], [3.81, 7.377, 23.459], [6.5, 5.491, 15.567], [9.055, 8.521, 23.883], [5.53, 5.427, 20.141], [9.006, 3.505, 18.26], [2.076, 7.366, 20.085], [7.461, 6.156, 19.711], [0.31, 2.129, 23.452], [2.059, 6.077, 23.825], [3.814, 3.601, 22.06], [2.06, 0.83, 23.826], [0.307, 0.882, 21.869], [7.756, 10.277, 18.098], [7.356, 0.893, 19.722], [7.306, 7.376, 23.46], [8.997, 0.734, 14.968], [1.866, 3.635, 17.59], [2.059, 9.964, 22.354], [4.254, 8.896, 16.581], [3.633, 6.018, 19.633], [6.147, 9.349, 16.111], [7.292, 2.186, 18.086], [9.121, 2.187, 19.834], [3.754, 10.481, 15.36], [3.817, 0.882, 21.871], [2.059, 8.52, 23.881], [3.831, 0.877, 19.76], [0.122, 2.262, 17.737], [7.307, 0.882, 21.872], [0.312, 3.602, 22.058], [5.557, 8.524, 23.888], [2.063, 4.716, 22.347], [9.06, 6.079, 23.827], [5.562, 3.277, 23.874], [0.274, 10.469, 16.09], [9.118, 7.38, 20.101], [0.554, 6.638, 16.23], [4.064, 2.078, 13.998], [7.54, 7.632, 15.933], [9.344, 8.717, 16.51], [9.951, 3.106, 12.65], [7.252, 0.879, 16.251], [4.555, 5.704, 14.098], [1.952, 8.713, 16.469], [9.984, 1.032, 13.007], [0.133, 4.861, 18.097], [8.301, 3.447, 16.173], [2.519, 2.185, 16.29], [0.363, 10.104, 18.36], [4.029, 7.648, 15.022], [9.803, 0.408, 9.43], [9.031, 5.93, 15.601], [2.389, 8.76, 13.846], [1.071, 0.011, 14.078]]}, "structure_after_r2SCAN": {"cell_angstrom": [10.5, 10.5, 29.0], "elements": "O O Si O O O O O O Si Si O Si Si Si O O O Si O O O Si O O O Si Si O O Si O O O Si O Si O O Si O O O O O Si O Si O Si Si O O Si Si Si O O O O O Si O O O O Si Si O O O O Hf O O Hf Hf O O Hf O O O Hf O O O O O O O O O Hf O O O Hf Hf O O Hf O Hf O O Hf O Hf O Hf O O O Hf O Hf Hf O O O O O Hf Hf O Hf Hf Hf Hf O O O O O O Hf O O O O Hf O O Y O Y O Y O O Y La O Y O O O O O La O Y O", "tags": "01111011100000101111101111100001011011100010001001100011011011101101010121122121111122211211222211222111122221212111122222112112111111221122222211111111111111111111", "positions_angstrom": [[4.499, 5.243, 7.937], [1.137, 6.376, 10.461], [4.321, 1.136, 12.515], [3.571, 10.183, 12.249], [8.223, 7.796, 13.272], [5.368, 9.921, 7.767], [7.88, 4.216, 13.432], [6.557, 9.134, 11.516], [8.423, 4.488, 10.84], [0.792, 3.009, 8.587], [7.914, 2.068, 6.313], [8.447, 5.785, 8.446], [2.76, 0.124, 5.573], [0.438, 2.083, 5.802], [7.833, 5.693, 9.963], [2.792, 8.955, 5.159], [2.218, 2.693, 9.274], [7.916, 7.087, 10.775], [9.096, 4.312, 12.33], [6.27, 5.541, 9.74], [0.395, 7.631, 14.023], [0.823, 3.657, 5.418], [2.469, 5.882, 11.272], [6.28, 0.78, 9.77], [5.914, 6.739, 12.65], [8.427, 0.472, 11.257], [2.569, 10.079, 10.874], [3.788, 9.513, 7.96], [1.086, 4.467, 7.868], [6.609, 2.054, 5.308], [2.963, 7.455, 5.99], [2.43, 4.246, 11.437], [4.731, 3.863, 5.683], [5.93, 1.0, 12.338], [4.758, 5.216, 9.507], [4.02, 1.155, 5.154], [3.129, 3.136, 10.495], [10.107, 8.239, 11.617], [2.717, 6.471, 12.739], [8.201, 5.135, 6.989], [9.337, 1.757, 5.56], [6.716, 5.608, 6.42], [0.338, 8.724, 9.152], [8.079, 3.522, 7.017], [2.84, 0.066, 7.192], [6.01, 0.874, 8.182], [3.743, 6.19, 10.282], [5.057, 2.26, 5.84], [9.622, 5.495, 6.219], [0.735, 7.952, 10.48], [6.836, 0.204, 11.224], [3.342, 8.028, 7.467], [1.396, 0.926, 5.112], [5.08, 5.308, 6.408], [9.784, 7.308, 12.915], [7.933, 4.525, 15.045], [7.493, 1.018, 7.504], [2.078, 8.565, 11.237], [2.064, 4.877, 15.862], [1.676, 6.366, 6.007], [4.55, 3.702, 10.003], [3.88, 1.497, 15.37], [10.049, 2.596, 9.459], [4.261, 6.503, 5.609], [3.463, 9.875, 9.524], [9.855, 5.734, 12.599], [0.707, 5.04, 6.356], [7.047, 7.661, 12.046], [0.707, 1.94, 7.384], [1.193, 0.436, 10.831], [5.08, 1.998, 7.453], [3.563, 1.816, 11.272], [9.112, 4.494, 21.985], [3.654, 10.054, 17.827], [5.207, 2.083, 16.176], [3.861, 1.907, 23.09], [7.361, 1.908, 23.092], [2.248, 1.968, 19.023], [5.61, 5.856, 23.465], [2.112, 8.611, 18.312], [2.126, 10.001, 19.904], [0.435, 7.352, 17.935], [7.457, 7.366, 17.886], [9.132, 8.607, 18.266], [0.357, 8.63, 21.709], [9.113, 3.052, 23.514], [3.86, 8.63, 21.706], [3.839, 4.304, 17.828], [5.267, 2.196, 19.278], [3.864, 5.908, 21.507], [7.357, 4.591, 17.942], [3.905, 7.386, 17.906], [7.355, 8.628, 21.707], [9.105, 9.742, 21.992], [7.358, 5.91, 21.507], [9.106, 0.608, 23.465], [2.045, 4.677, 19.746], [0.366, 5.966, 19.431], [5.608, 9.746, 21.995], [7.365, 3.379, 21.699], [2.11, 3.049, 23.508], [0.474, 0.983, 19.312], [5.672, 10.13, 19.861], [5.683, 3.427, 17.826], [9.115, 4.659, 19.79], [0.361, 5.91, 21.505], [5.613, 4.496, 21.984], [5.609, 0.611, 23.471], [0.357, 7.153, 23.095], [9.048, 9.937, 19.907], [3.859, 7.154, 23.095], [6.468, 5.222, 15.382], [9.105, 8.298, 23.519], [5.586, 5.148, 19.731], [9.063, 3.309, 17.968], [2.12, 7.18, 19.738], [7.521, 5.987, 19.369], [0.359, 1.906, 23.089], [2.108, 5.854, 23.461], [3.863, 3.378, 21.697], [2.109, 0.607, 23.462], [0.357, 0.659, 21.506], [7.92, 10.184, 17.712], [7.412, 0.7, 19.378], [7.355, 7.154, 23.096], [9.058, 0.585, 14.679], [1.916, 3.508, 17.307], [2.108, 9.741, 21.99], [4.392, 8.821, 16.337], [3.686, 5.854, 19.286], [6.25, 9.263, 15.829], [7.306, 2.066, 17.832], [9.178, 1.985, 19.529], [3.9, 10.4, 15.094], [3.866, 0.659, 21.508], [2.108, 8.297, 23.518], [3.884, 0.735, 19.43], [0.177, 2.096, 17.442], [7.356, 0.66, 21.508], [0.361, 3.379, 21.695], [5.606, 8.3, 23.524], [2.112, 4.493, 21.984], [9.109, 5.856, 23.463], [5.611, 3.054, 23.51], [0.271, 10.276, 15.805], [9.181, 7.181, 19.754], [0.538, 6.427, 15.921], [4.039, 2.068, 13.807], [7.541, 7.476, 15.638], [9.376, 8.478, 16.193], [10.048, 3.062, 12.492], [7.318, 0.823, 15.929], [4.474, 5.497, 14.049], [2.031, 8.59, 16.14], [10.112, 0.975, 12.8], [0.169, 4.706, 17.728], [8.341, 3.202, 15.877], [2.547, 2.031, 16.065], [0.413, 9.921, 18.036], [4.144, 7.517, 14.856], [9.86, 0.316, 9.306], [8.997, 5.728, 15.365], [2.445, 8.63, 13.745], [1.163, -0.086, 13.858]]}, "run_times": ["melt and quench of 2 cells with the learned potential PET-MAD, 64 runs (164 atoms): 2,254 to 5,238 s each on 4 vCPUs (AMD EPYC, Intel Xeon).", "r²SCAN relaxation, 128 runs (164 atoms): 128 to 759 s each on 16 vCPUs (AMD EPYC, Intel Xeon).", "HSE06 single point, 4 runs (164 atoms): 476 to 512 s each on 16 vCPUs (AMD EPYC)."]}